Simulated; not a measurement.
{"formula": "Ga7BN8", "space_group": "Cm", "property": "core-level shift in X-ray photoemission", "of": {"line": "N 1s", "reference": "TiN, in space group 225"}, "method": {"name": "r²SCAN without spin–orbit coupling, with a core electron taken out of one atom in a supercell of 64 atoms, and the valence electrons relaxed (ΔSCF). Our own script subtracts the reference crystal's result", "program": "VASP 6.6.1, with our DFT code and pydefect 0.10.1 for a charged supercell's images", "known_error": "In our tests on 31 lines of mostly covalent crystals with a gap and no oxygen or halogen, it missed the measured shifts by 0.3 eV on average, usually too high, and by about 0.9 in diamond, AlN and ZnS, while in ionic oxides most shifts were about 1 eV too high."}, "notes": ["The hole leaves the supercell charged. The screening part includes a correction of +0.44 eV for its periodic images, with the electrons' permittivity of 5.4 to 5.5 that our DFT code gives in r²SCAN.", "Counted from the valence band's top, as the known error's measurements of such crystals are too, a shift tells as much of that top as of the atom's charge. Counted from the Fermi level, as most spectra are, the line would lie higher by up to that top's real distance from the conduction band. The top is r²SCAN's, whose error differs between kinds of state, so a small shift between two crystals with unlike tops may be the functional's.", "The sites of N are numbered as the structure lists them, and a value without a site is the mean over its atoms.", "A positive shift is a higher binding energy than the reference's. The initial-state part is from the level's depth in the ground state, and the screening part is positive where the hole is screened less well than in the reference. Satellites, vibrations and surfaces are left out.", "The level's depth is from the crystal's own cell, and the screening part from two runs of the supercell with the same settings, with the hole and without. There the hole's atom is a species of its own, and the others may have softer PAW files.", "The reference was calculated at its measured structure.", "The remaining notes are on the crystal's structure and ground state.", "The gap in r²SCAN is typically 20 to 30% too narrow, by our tests."], "structure": {"cell": {"a": 10.127, "b": 6.215, "c": 7.377, "beta": 133.1}, "sites": [["Ga", "2a", 0, 0, 0], ["Ga", "2a", 0.0972, 0, 0.6761], ["Ga", "2a", 0.5184, 0, 0.0025], ["Ga", "4b", 0.2661, 0.2506, 0.5136], ["Ga", "4b", 0.3446, 0.2446, 0.1737], ["B", "2a", 0.5934, 0, 0.6744], ["N", "2a", 0.3287, 0, 0.0038], ["N", "2a", 0.4301, 0, 0.6711], ["N", "2a", 0.792, 0, 0.9683], ["N", "2a", 0.9101, 0, 0.6752], ["N", "4b", 0.0777, 0.2775, 0.5267], ["N", "4b", 0.1548, 0.2452, 0.1754]], "relaxed_in": "r²SCAN", "starting_structure": "an ordered model of a disordered alloy, made by putting other elements into a structure from the Materials Project or the Crystallography Open Database and relaxing it with the learned potential PET-OMat"}, "values": {"binding_energy_from_the_valence_band_top_eV": 395.8, "binding_energy_shift_eV": -1.37, "initial_state_part_eV": -2.31, "screening_part_eV": 0.94, "binding_energy_from_the_valence_band_top_by_site_eV": {"N1": 395.63, "N2": 395.92, "N3": 395.99, "N4": 395.58, "N5": 395.99, "N6": 395.66}, "binding_energy_shift_by_site_eV": {"N1": -1.54, "N2": -1.25, "N3": -1.18, "N4": -1.59, "N5": -1.18, "N6": -1.51}, "initial_state_part_by_site_eV": {"N1": -2.52, "N2": -2.22, "N3": -2.07, "N4": -2.63, "N5": -2.04, "N6": -2.47}, "screening_part_by_site_eV": {"N1": 0.98, "N2": 0.97, "N3": 0.89, "N4": 1.04, "N5": 0.86, "N6": 0.96}, "counted_from": "the valence band's top", "reference_counted_from": "the Fermi level"}, "ground_state": {"method": "r²SCAN", "program": "our DFT code", "energy_above_hull_meV_per_atom": 136, "magnetic_order": "none"}, "run_times": {"this_property": ["Our DFT code, r²SCAN DFPT permittivity and Born charges with their ground state (16 atoms, 108 k-points, further k-points of its own for the field's response): 20 s on 16 vCPUs (AMD EPYC).", "pydefect, image-charge correction: 2 s on 4 vCPUs (AMD EPYC).", "Its runs, timed or not, include those on its reference."]}}